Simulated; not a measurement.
{"formula": "MnO2", "space_group": "R-3m", "property": "refractive index and optical absorption", "method": {"name": "r²SCAN+U+rVV10 by independent particles, moved to HSE06's gap, without excitons, local fields, phonons or spin–orbit coupling", "program": "dft", "known_error": "We have no test on magnets, and in our tests on 54 other crystals with direct gaps over 1.2 eV, it missed the refractive index measured below the gap by 3% on average."}, "notes": ["In a magnet one shift for all transitions is crude, and those within an ion's own shell, which colour many such crystals, are missing. Local fields would lower the index and the absorption most for light polarised perpendicular to its layers. In our tests on four layered semiconductors, that index less the one within the layers was 0.2 to 0.6 too high, so a large birefringence may be half the real one, and a small one many times too small or of the wrong sign.", "The onsets share the error of HSE06's gap. In our tests on 44 magnetic insulators of 3d metals, HSE06 missed the measured gap, mostly an edge of absorption, by 0.7 eV on average, and was usually too wide.", "Coordinates of k are in the reciprocal axes of the conventional cell.", "The remaining notes are on the crystal's structure and ground state.", "In our tests on oxides, the gap in r²SCAN with a U missed measured ones by 0.5 eV on average, and was about as often too wide as too narrow.", "r²SCAN+U+rVV10 can choose the wrong magnetic order, or give one to a crystal that really has none."], "caution": "The crystal's structure or ground state is in some doubt; see the notes after the results.", "values": {"refractive_index_at_long_wavelengths": 2.48, "electronic_permittivity": 6.13, "refractive_index_at_589_nm": 2.62, "refractive_index_at_589_nm_by_polarisation": {"across c": 2.8, "along c": 2.22}, "birefringence_at_long_wavelengths": 0.509, "birefringence_at_589_nm": 0.581, "abbe_number": 13, "onset_of_direct_absorption_at_1_per_μm_eV": 3.52, "onset_above_band_gap_eV": 0.2, "onset_of_direct_absorption_at_10_per_μm_eV": 3.85, "direct_absorption_at_589_nm_per_μm": 0, "efficiency_of_an_ideal_solar_cell_0.5_μm_thick_by_direct_absorption_percent": 1.1}, "measured": ["Measured on MnO2 (pyrolusite, P42/mnm): refractive index 2.4 (at 589 nm).", "Measured on MnO2 (phase not stated): refractive index 2.25 (at 589 nm).", "Measured on MnO2 (phase not stated): refractive index 2.4."], "structure": {"cell": {"a": 2.865, "c": 13.233}, "sites": [["Mn", "3a", 0, 0, 0], ["O", "6c", 0, 0, 0.2619]], "relaxed_in": "r²SCAN+U+rVV10 (U = 1.7 eV on Mn)", "starting_structure": "a calculated one from the Alexandria database"}, "ground_state": {"method": "r²SCAN+U+rVV10", "program": "dft", "energy_above_hull_meV_per_atom": 71, "magnetic_order": "ferromagnetic", "kind_of_order_is_decided_in_this_method": false}, "notes_on_the_results": {"notes": ["Every transition is moved up by 1.18 eV, which makes the least direct gap 3.52 eV, as in HSE06. The band gap in HSE06 is 3.32 eV, and without phonons nothing is absorbed between the two.", "The transition across r²SCAN+U+rVV10's least direct gap, at a point near k = (0.26, 0, 0.83), is weak: its Kane energy 2|p|²/m is 0.53 eV, as a mean over polarisations (0.20 across c and 1.2 along c). The first transition at that point whose mean Kane energy is 1 eV or more lies 0.67 eV higher.", "The polarisations' onsets lie close together: their spread, from where one reaches 1 per μm to where all do, is 0.04 eV.", "Up to 11 eV, the mean ε₂, smoothed by 0.1 eV, has 5 peaks, of which the lowest in energy and the most prominent are 11 at 4.6 eV, 12 at 5.3 eV, 9.4 at 6.4 eV and 6.2 at 7.6 eV.", "The remaining notes are on the crystal's structure and ground state.", "The crystal lies 71 meV per atom above another structure of this formula, a measured one (COD 1514234) in space group P4_2/mnm.", "The magnetic order is undecided, since the lowest states are too close to rank with confidence.", "The gap depends on the order: in r²SCAN+U+rVV10 and on the same k-points, another state, with opposed spins and no net moment, has a gap that is 0.24 eV wider."]}, "run_times": {"this_property": ["HSE06 single point with band energies, 2 runs (3 atoms, 196 k-points, spin-polarised): 4 s (bands at 4 k-points) and 12 s (bands at 1 k-point) on 16 vCPUs.", "r²SCAN+U+rVV10 single point with independent-particle optics (3 atoms, 1,350 k-points, 29 bands, k·p interpolation between the k-points, spin-polarised): 57 s on 4 vCPUs (Intel Xeon).", "r²SCAN+U+rVV10 single point with independent-particle optics (3 atoms, 1,350 k-points, 1 k-point for the optics, 10 empty bands, spin-polarised): 12 s on 4 vCPUs (Intel Xeon).", "Together these used 8.9 vCPU-minutes."]}}